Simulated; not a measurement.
{"formula": "Ho2O2(CN2)", "space_group": "P-3m1", "property": "elastic stiffness", "method": {"name": "r²SCAN, from the stresses under strains of about 1% with the atoms relaxed, at 0 K", "program": "our DFT code", "known_error": "In our tests of r²SCAN on semiconductors and insulators without moments, the bulk modulus was typically 6% from the measured one (167 crystals), and the shear modulus 4%, mostly too high (57)."}, "notes": ["The constants are the independent ones, in Voigt's notation, with x along a and y in the plane of a and b.", "The first three moduli are a polycrystal's, as Hill's means of Reuss's and Voigt's bounds, and they give the sound speeds and the Debye temperature. The hydrostatic bulk modulus is a single crystal's, in the limit of zero pressure. The minimum conductivity is Cahill's estimate of what vibrations alone would carry in the same solid fully disordered, at high temperature, and isn't the crystal's.", "An elastically stable crystal can still have unstable vibrations.", "With 4f held in the core, any softening from those electrons' order or their response to a strain is left out. In our tests on 19 such crystals of trivalent lanthanides, eight of them elements, the bulk modulus was typically 4% from the measured one.", "The remaining notes are on the crystal's structure and ground state.", "Ho is calculated as trivalent, with its 4f electrons held in the core, so their moment and levels are left out. Its PAW file is pslibrary's, regenerated with an added f projector that was set by agreement with VASP.", "The gap in r²SCAN is usually too narrow, but the 4f levels that are left out, above all Pr's and Tb's, can really lie inside a wide gap, and make the real one narrower still."], "caution": "Some of these results are doubtful; see the notes after them.", "values": {"bulk_modulus_GPa": 137, "shear_modulus_GPa": 28.7, "young_modulus_GPa": 80.5, "poisson_ratio": 0.4, "elastically_stable": true, "elastic_constants_GPa": {"C11": 203, "C12": 100, "C13": 93.9, "C33": 261, "C44": 9.2, "C14": -3.5}, "density_g_per_cm3": 7.0, "hydrostatic_bulk_modulus_GPa": 137, "bulk_modulus_bounds_GPa": [137, 138], "shear_modulus_bounds_GPa": [18.0, 39.3], "universal_anisotropy_index": 5.9, "bulk_over_shear_modulus": 4.79, "young_moduli_along_x_y_z_GPa": [141, 141, 203], "linear_compressibilities_along_x_y_z_per_TPa": [2.72, 2.72, 1.88], "longitudinal_sound_speed_km_per_s": 5.01, "transverse_sound_speed_km_per_s": 2.02, "mean_sound_speed_km_per_s": 2.29, "debye_temperature_K": 286, "minimum_lattice_thermal_conductivity_W_per_m_K": 0.88}, "structure": {"cell": {"a": 3.679, "c": 8.131}, "sites": [["Ho", "2d", "1/3", "2/3", 0.3233], ["C", "1a", 0, 0, 0], ["O", "2d", "1/3", "2/3", 0.6026], ["N", "2c", 0, 0, 0.1509]], "relaxed_in": "r²SCAN", "starting_structure": "a calculated one from the Materials Project"}, "ground_state": {"method": "r²SCAN", "program": "our DFT code", "energy_above_hull_meV_per_atom": 0, "magnetic_order_without_4f_moments": "none"}, "notes_on_the_results": {"notes": ["The crystal is so anisotropic that its polycrystal's shear modulus, and what follows from that, is only a rough guide.", "The remaining notes are on the crystal's structure and ground state.", "An estimate puts this formula's other structure higher. It rests on a stored DFT result in VASP's r²SCAN, shifted by a fit to the scale of our DFT code's r²SCAN. Only the shift depends on a structure that a learned potential relaxed."]}, "run_times": {"this_property": ["Our DFT code, r²SCAN relaxation in a fixed cell for the elastic constants, 4 runs (7 atoms, 243 k-points): from 8 s (4 steps) to 10 s (5 steps) on 16 vCPUs (AMD EPYC), summing to 36 s.", "Our DFT code, r²SCAN relaxation in a fixed cell for the elastic constants (7 atoms, 243 k-points, 3 steps): 7 s on 4 vCPUs (AMD EPYC).", "Together these used 10 vCPU-minutes."]}}